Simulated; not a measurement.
{"formula": "CaMn6AlGe5", "space_group": "Cm", "property": "electric field gradients and quadrupole couplings", "method": {"name": "r²SCAN", "program": "dft", "known_error": "In our tests on 74 crystals, none a known magnet or with a U, 83 quadrupole couplings lay typically 10% from the measured ones, but small ones can be far off, and in four salts with nearly degenerate d orbitals Fe's Mössbauer splittings were mostly 1.6 to 3 times too large."}, "notes": ["The gradients are for atoms at rest. Vzz is the tensor's principal value of largest size. A coupling is the size of eQVzz/h, for the isotope's tabulated quadrupole moment Q (Stone, IAEA, INDC(NDS)-0833, 2021). A site's number counts its element's sites in the structure's order.", "The gradients are those of the magnetic state, whose order, uneven filling of the orbitals or slight distortion can give a site a gradient or an asymmetry that the structure's symmetry forbids. Where it makes a site's atoms differ, the largest is given. An NQR line leaves out the hyperfine field of that order, which would split it.", "The remaining notes are on the crystal's structure and ground state.", "A non-collinear magnetic order, of which none was calculated, may be lower.", "r²SCAN can give a metal moments that are too large, or that the real one lacks, and can choose the wrong order.", "r²SCAN's large moments on Mn made several metals' volumes over 5% too large in our tests."], "caution": "Some of these results are doubtful; see the notes after them.", "values": {"sites": {"Ca": {"Vzz_1e21_V_per_m2": -0.93, "asymmetry": 0.23, "isotope": "43Ca", "quadrupole_coupling_size_MHz": 0.916, "highest_NQR_line_MHz": 0.195}, "Mn1": {"Vzz_1e21_V_per_m2": -3.79, "asymmetry": 0.93, "isotope": "55Mn", "quadrupole_coupling_size_MHz": 30.2, "highest_NQR_line_MHz": 8.08}, "Mn2": {"Vzz_1e21_V_per_m2": 3.9, "asymmetry": 0.44, "isotope": "55Mn", "quadrupole_coupling_size_MHz": 31.2, "highest_NQR_line_MHz": 9.02}, "Mn3": {"Vzz_1e21_V_per_m2": -4.86, "asymmetry": 0.64, "isotope": "55Mn", "quadrupole_coupling_size_MHz": 38.7, "highest_NQR_line_MHz": 10.9}, "Mn4": {"Vzz_1e21_V_per_m2": -3.61, "asymmetry": 0.96, "isotope": "55Mn", "quadrupole_coupling_size_MHz": 28.8, "highest_NQR_line_MHz": 7.66}, "Al": {"Vzz_1e21_V_per_m2": -1.99, "asymmetry": 0.17, "Vzz_axis": "along c (towards a neighbouring Ge)", "isotope": "27Al", "quadrupole_coupling_size_MHz": 7.05, "highest_NQR_line_MHz": 2.1}, "Ge1": {"Vzz_1e21_V_per_m2": -13.6, "asymmetry": 0.22, "isotope": "73Ge", "quadrupole_coupling_size_MHz": 64.2, "highest_NQR_line_MHz": 10.7}, "Ge2": {"Vzz_1e21_V_per_m2": -14.6, "asymmetry": 0.22, "isotope": "73Ge", "quadrupole_coupling_size_MHz": 69.4, "highest_NQR_line_MHz": 11.5}, "Ge3": {"Vzz_1e21_V_per_m2": -10.8, "asymmetry": 0.51, "isotope": "73Ge", "quadrupole_coupling_size_MHz": 51.0, "highest_NQR_line_MHz": 8.33}, "Ge4": {"Vzz_1e21_V_per_m2": -9.63, "asymmetry": 0.57, "isotope": "73Ge", "quadrupole_coupling_size_MHz": 45.6, "highest_NQR_line_MHz": 7.4}, "Ge5": {"Vzz_1e21_V_per_m2": -14.5, "asymmetry": 0.18, "isotope": "73Ge", "quadrupole_coupling_size_MHz": 68.7, "highest_NQR_line_MHz": 11.4}}}, "structure": {"cell": {"a": 9.272, "b": 5.422, "c": 8.194, "beta": 90}, "sites": [["Ca", "2a", 0, 0, 0], ["Mn", "2a", 0.499, 0, 0.7315], ["Mn", "2a", 0.4997, 0, 0.2443], ["Mn", "4b", 0.2508, 0.249, 0.7413], ["Mn", "4b", 0.2521, 0.2501, 0.2371], ["Al", "2a", 0.0055, 0, 0.3537], ["Ge", "2a", 0.0058, 0, 0.6564], ["Ge", "2a", 0.3225, 0, 0.4846], ["Ge", "2a", 0.335, 0, 0.9918], ["Ge", "2a", 0.662, 0, 0.9933], ["Ge", "2a", 0.6735, 0, 0.4823]], "relaxed_in": "r²SCAN", "starting_structure": "a calculated one, made by putting other elements into a structure from the Materials Project or the Crystallography Open Database and relaxing it with the learned potential PET-OMat"}, "ground_state": {"method": "r²SCAN", "program": "dft", "energy_above_hull_meV_per_atom": 96, "magnetic_order": "antiferromagnetic"}, "notes_on_the_results": {"notes": ["By Löwdin's projections, Al's p orbital along the axis of Vzz holds 0.79 electrons, and the two across it 0.78 each on average. These counts move charge from anions to cations, so they compare only between sites with like neighbours, and to about 0.03 electron. In our tests an imbalance of under 0.2 electron followed the gradient poorly.", "At Ca, Mn1, Mn2, Mn3, Mn4, Ge1, Ge2, Ge3, Ge4 and Ge5, a coarser mesh of k-points may change the gradient by up to a quarter, or by 0.04 × 10²¹ V/m² where it is small.", "Where the asymmetry is near 1, Vzz's sign and axis say little.", "The remaining notes are on the crystal's structure and ground state.", "The crystal's relaxation began in space group P6mm with 13 atoms in the primitive cell, and didn't keep that symmetry."]}, "run_times": {"this_property": ["r²SCAN single point with electric field gradients, 2 runs (26 atoms, spin-polarised): 46 s (144 k-points) and 3.0 min (240 k-points) on 16 vCPUs.", "r²SCAN single point (26 atoms, 216 k-points, spin-polarised): 2.8 min on 16 vCPUs (Intel Xeon).", "Together these used 1.7 vCPU-hours."]}}